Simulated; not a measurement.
{"formula": "NaAg(NO3)2", "space_group": "C2/c", "property": "spin–orbit splittings at the band edges", "method": {"name": "r²SCAN with spin–orbit coupling", "program": "dft", "known_error": "In our tests on 11 semiconductors with no atom heavier than tellurium, r²SCAN's split-off energies were typically 5% under the measured ones (in Carrier and Wei, arXiv:cond-mat/0403409), while its gaps are usually too narrow, and its spin splittings have had only one test against measurement (Sakano et al., arXiv:1205.3005)."}, "notes": ["The bands, and so the gap, were made self-consistent with spin–orbit coupling, with no atom moved.", "The crystal has an inversion, which with time reversal keeps every level twofold, so no band's spins are split.", "Coordinates of k are in the reciprocal axes of the conventional cell.", "The remaining notes are on the crystal's structure and ground state.", "r²SCAN puts Cu's and Ag's filled d levels too high, so such a compound's gap is typically 0.8 to 1.5 eV too narrow, and can close."], "structure": {"cell": {"a": 8.449, "b": 10.009, "c": 6.179, "beta": 103.99}, "sites": [["Na", "4e", 0, 0.1359, 0.25], ["Ag", "4e", 0, 0.6148, 0.25], ["N", "8f", 0.2448, 0.1137, 0.7481], ["O", "8f", 0.1275, 0.1744, 0.6266], ["O", "8f", 0.1359, 0.3233, 0.1387], ["O", "8f", 0.2428, 0.0122, 0.2564]], "relaxed_in": "r²SCAN", "starting_structure": "a calculated one from the Alexandria database"}, "values": {"r²SCAN_gap_without_the_coupling_eV": 2.59, "r²SCAN_gap_with_the_coupling_eV": 2.55, "valence_top_at": "near k = (0.83, 0, −0.13)", "conduction_bottom_at": "zone-boundary point k = (0, 1, 0)", "valence_spin_splitting_meV": 0, "valence_spin_splitting_coefficient_α_eV_Å": 0, "conduction_spin_splitting_meV": 0, "conduction_spin_splitting_coefficient_α_eV_Å": 0}, "ground_state": {"method": "r²SCAN", "program": "dft", "energy_above_hull_meV_per_atom": 10, "magnetic_order": "none"}, "notes_on_the_results": {"notes": ["Without the coupling, neither edge is a threefold level that lies clear of the other bands, so no split-off energy is given."]}, "run_times": {"this_property": ["r²SCAN+SOC single point with band energies (20 atoms, 40 k-points, with a search for the band edges over many further k-points): 19 s on 16 vCPUs (Intel Xeon)."]}}